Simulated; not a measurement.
{"formula": "Zr4PN2S", "space_group": "P-6m2", "property": "Bader charges", "method": {"name": "r²SCAN, with Bader's analysis of the density", "program": "our DFT code", "known_error": "In our tests on over 100 crystals, our DFT code's and VASP's mean charges of an element differed by 0.01 e in the median, and by about 0.3 e at most, in perchlorates, where our DFT code's match a calculation with all the electrons."}, "notes": ["A Bader charge is not an oxidation state: in a salt it's usually smaller, and in an alloy it also counts how the atoms share the space.", "Our own script averages the atoms' charges, and gives any maximum of the density on a bond between two like atoms of a non-metal or metalloid to those atoms.", "Electrons between the atoms, as in an electride, count as an atom's unless the density has a maximum there."], "values": {"mean_charges_e": {"Zr": 1.76, "P": -1.61, "N": -1.98, "S": -1.46}, "mean_basin_volumes_Å3": {"Zr": 12.8, "P": 21.8, "N": 13.1, "S": 21.3}}, "structure": {"cell": {"a": 3.411, "c": 11.958}, "sites": [["Zr", "2g", 0, 0, 0.3488], ["Zr", "2h", "1/3", "2/3", 0.1489], ["P", "1a", 0, 0, 0], ["N", "2i", "2/3", "1/3", 0.2499], ["S", "1d", "1/3", "2/3", 0.5]], "relaxed_in": "r²SCAN", "starting_structure": "a calculated one from the Open Quantum Materials Database"}, "ground_state": {"method": "r²SCAN", "program": "our DFT code", "energy_above_hull_meV_per_atom": 96, "magnetic_order": "none"}, "run_times": {"this_property": ["Our DFT code, r²SCAN single point with Bader charges (8 atoms, 1,125 k-points): 21 s on 4 vCPUs (AMD EPYC)."]}}